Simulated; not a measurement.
{"formula": "K2Cl3F6", "space_group": "P-1", "property": "electric field gradients and quadrupole couplings", "method": {"name": "r²SCAN", "program": "dft", "known_error": "In our tests on 74 crystals, none a known magnet or with a U, 83 quadrupole couplings lay typically 10% from the measured ones, but small ones can be far off, and in four salts with nearly degenerate d orbitals Fe's Mössbauer splittings were mostly 1.6 to 3 times too large."}, "notes": ["The gradients are for atoms at rest. Vzz is the tensor's principal value of largest size. A coupling is the size of eQVzz/h, for the isotope's tabulated quadrupole moment Q (Stone, IAEA, INDC(NDS)-0833, 2021). A site's number counts its element's sites in the structure's order.", "The gradients are those of the magnetic state, whose order, uneven filling of the orbitals or slight distortion can give a site a gradient or an asymmetry that the structure's symmetry forbids. Where it makes a site's atoms differ, the largest is given. An NQR line leaves out the hyperfine field of that order, which would split it.", "The remaining notes are on the crystal's structure and ground state.", "r²SCAN can choose the wrong magnetic order, or give one to a crystal that really has none."], "caution": "The crystal's structure or ground state is in some doubt; see the notes after the results.", "structure": {"cell": {"a": 4.589, "b": 6.974, "c": 7.365, "alpha": 67.42, "beta": 83.79, "gamma": 78.69}, "sites": [["K", "2i", 0.2951, 0.4795, 0.7995], ["Cl", "1a", 0, 0, 0], ["Cl", "2i", 0.342, 0.0098, 0.3309], ["F", "2i", 0.1727, 0.7277, 0.0347], ["F", "2i", 0.2659, 0.2985, 0.2259], ["F", "2i", 0.4143, 0.7249, 0.4289]], "relaxed_in": "r²SCAN", "starting_structure": "a calculated one from the Alexandria database"}, "values": {"sites": {"K": {"Vzz_1e21_V_per_m2": -1.48, "asymmetry": 0.35, "isotope": "39K", "quadrupole_coupling_size_MHz": 2.15, "highest_NQR_line_MHz": 1.1}, "Cl1": {"Vzz_1e21_V_per_m2": 67.9, "asymmetry": 0.26, "Vzz_axis": "towards a neighbouring F", "isotope": "35Cl", "quadrupole_coupling_size_MHz": 134, "highest_NQR_line_MHz": 67.8}, "Cl2": {"Vzz_1e21_V_per_m2": 65.1, "asymmetry": 0.44, "Vzz_axis": "towards a neighbouring F", "isotope": "35Cl", "quadrupole_coupling_size_MHz": 129, "highest_NQR_line_MHz": 66.4}, "F1": {"Vzz_1e21_V_per_m2": 22.0, "asymmetry": 0.12}, "F2": {"Vzz_1e21_V_per_m2": 20.6, "asymmetry": 0.2}, "F3": {"Vzz_1e21_V_per_m2": 22.5, "asymmetry": 0.15}}}, "ground_state": {"method": "r²SCAN", "program": "dft", "energy_above_hull_meV_per_atom": 27, "magnetic_order": "antiferromagnetic", "kind_of_order_is_decided_in_this_method": false}, "notes_on_the_results": {"notes": ["By Löwdin's projections, Cl1's p orbital along the axis of Vzz holds 0.79 electrons, and the two across it 1.89 each on average; Cl2's p orbital along the axis of Vzz holds 0.80 electrons, and the two across it 1.85 each on average. These counts move charge from anions to cations, so they compare only between sites with like neighbours, and to about 0.03 electron. In our tests such counts followed large changes of a gradient, but not always those of about 10%.", "The remaining notes are on the crystal's structure and ground state.", "The crystal's relaxation began in space group C2/c with 22 atoms in the primitive cell, and didn't keep that symmetry.", "The magnetic order is undecided, since the lowest states are too close to rank with confidence.", "In r²SCAN, a gap as narrow as this crystal's is often half the real one, or less."]}, "run_times": {"this_property": ["r²SCAN single point with electric field gradients (44 atoms, 60 k-points, spin-polarised): 1.7 min on 16 vCPUs (Intel Xeon).", "r²SCAN single point (44 atoms, 60 k-points, spin-polarised): 2.1 min on 16 vCPUs (Intel Xeon).", "Together these used 60 vCPU-minutes."]}}